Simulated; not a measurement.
{"material": "Cd(0001) on ZrSiO₄(100) (zircon structure)", "family": "metal films on oxides and halides", "design": {"metal": "Cd(0001)", "substrate": "ZrSiO4(100)"}, "interface": "Cd(0001) on ZrSiO₄(100) (zircon structure)", "metal_structure": "hcp", "model": "A clean film on a clean face, at 0 K. It is strained to a common cell with at least six of its atoms to a layer, and never to a smaller one or a multiple of that, even where the two lattices match, so it usually meets the face at many different sites. The work of adhesion is the work to part them, or twice the metal's surface energy if that is less. The contact angle follows from it by the Young–Dupré equation.", "method": "r²SCAN+rVV10 with PAW at 450 eV, in the DFT code. The learned potential PET-MAD searched for the face's reconstruction and the film's placing, and DFT relaxed the lowest that it found, with the ceramic's lower half held and the film's outer layers rigid. There is no dipole correction. Each material's crystal and surface energy, and an insulator's band edges, were calculated once beforehand, and aren't among this design's timed runs.", "check_against_measurements": {"summary": "The work of adhesion was compared with published wetting, mostly read at second hand (Harding 1970, Ogino 1973, Li 1992, Gladkikh 2015, and others). Nearly all is of liquid drops, whose works were divided by 0.78, the median ratio of the liquids' measured tensions to the calculated surface energies. On 46 pairs, changes were 0.73 J/m² off, against 0.84 for predicting none, but changes of substrate alone were no better than predicting none, and Fe, Co and Ni on silica came out about 1 J/m² too low. So the least change is supported only for a change of metal. A single contact angle, fitted to all pairs, does better, at 0.60. Pairs that reacted in the laboratory were left out, though some are allowed here, such as Ti on MgO. The angle was not scored, and the height and the barrier are unchecked. Three pairs that were found later, on Y₂O₃ and BaTiO₃, were missed by 0.4 to 0.6 J/m², and leave those figures nearly as they are. Only 16 of the listed crystals were compared, so the rest are unchecked, as are films of Sb, Bi and compounds.", "properties": {"work of adhesion": {"bar": "missed, with an error in a change of 0.73 J/m² where at most 0.45 was allowed, and 73% of signs right where 80% were needed", "least_change_taken_as_resolved": "0.8 J/m²"}}, "failed": {"a work of adhesion's change between two substrates": "an error in a change of 0.68 J/m², against a bar of 0.45 and 0.60 for predicting no change"}}, "work_of_adhesion_J_per_m2": 0.49, "work_to_part_J_per_m2": 0.49, "work_to_part_before_sides_relax_J_per_m2": 0.55, "work_to_part_by_PET_MAD_J_per_m2": 0.3, "given_back_as_sides_relax_J_per_m2": {"film": 0.01, "ceramic": 0.04}, "contact_angle_degrees": 86, "metal_surface_energy_J_per_m2": 0.46, "ceramic_surface_energy_mean_of_both_faces_J_per_m2": 1.28, "first_layer_above_highest_ceramic_atom_angstrom": 2.5, "first_layer_to_nearest_ceramic_atom": {"Cd–O": {"least_angstrom": 2.48, "mean_angstrom": 3.12, "film_atoms": 16, "film_atoms_near_the_least": 6, "near_means_within_angstrom": 0.35}, "Cd–Zr": {"least_angstrom": 3.76, "mean_angstrom": 4.11, "film_atoms": 16, "film_atoms_near_the_least": 6, "near_means_within_angstrom": 0.35}, "Cd–Si": {"least_angstrom": 3.63, "mean_angstrom": 4.03, "film_atoms": 16, "film_atoms_near_the_least": 6, "near_means_within_angstrom": 0.35}}, "in_the_top_angstrom_of_a_cell_of_the_bare_face": "2 O", "area_angstrom2": 118.6, "film_principal_strains": [0.0075, -0.0363], "angle_as_laid_between_film_shortest_in_plane_bond_and_face_shortest_repeat_degrees": 0.0, "k_mesh": [4, 2, 1], "electron_barrier_with_HSE06_edges_eV": 1.34, "ceramic_HSE06_gap_on_its_mesh_eV": 6.51, "barrier_range_over_the_middle_atoms_eV": 0.34, "barrier_definition": "The bulk's HSE06 conduction edge, lined up on the electrostatic potential at the slab's middle atoms, less the slab's r²SCAN+rVV10 Fermi level. The range is the span of those atoms' line-ups. That span is between single sites of a thin, relaxed slab, and isn't the mean's error. In 173 test designs the innermost atoms alone moved the mean by at most about 0.25 eV.", "bulk_HSE06_and_r2SCAN_edges_seconds_on_16_CPUs": 24, "structure_relaxed_by_PET_MAD": {"cell_angstrom": [[5.982, 0.0, 0.0], [0.0, 19.822, 0.0], [0.0, 0.0, 31.537]], "elements": ["O", "O", "O", "O", "O", "O", "Zr", "Zr", "Zr", "Si", "Si", "Si", "O", "O", "O", "O", "O", "O", "Zr", "Zr", "Zr", "Si", "Si", "Si", "O", "O", "O", "O", "O", "O", "O", "O", "O", "O", "O", "O", "O", "O", "O", "O", "O", "O", "Zr", "Zr", "Zr", "Si", "Si", "Si", "O", "O", "O", "O", "O", "O", "Zr", "Zr", "Zr", "Si", "Si", "Si", "O", "O", "O", "O", "O", "O", "O", "O", "O", "O", "O", "O", "O", "O", "O", "O", "O", "O", "Zr", "Zr", "Zr", "Si", "Si", "Si", "O", "O", "O", "O", "O", "O", "Zr", "Zr", "Zr", "Si", "Si", "Si", "O", "O", "O", "O", "O", "O", "O", "O", "O", "O", "O", "O", "Cd", "Cd", "Cd", "Cd", "Cd", "Cd", "Cd", "Cd", "Cd", "Cd", "Cd", "Cd", "Cd", "Cd", "Cd", "Cd", "Cd", "Cd", "Cd", "Cd", "Cd", "Cd", "Cd", "Cd", "Cd", "Cd", "Cd", "Cd", "Cd", "Cd", "Cd", "Cd", "Cd", "Cd", "Cd", "Cd", "Cd", "Cd", "Cd", "Cd", "Cd", "Cd", "Cd", "Cd", "Cd", "Cd", "Cd", "Cd", "Cd", "Cd", "Cd", "Cd", "Cd", "Cd", "Cd", "Cd", "Cd", "Cd", "Cd", "Cd", "Cd", "Cd", "Cd", "Cd"], "positions_angstrom": [[2.499, 1.65, 5.501], [2.499, 8.258, 5.501], [2.499, 14.865, 5.501], [3.483, 4.954, 5.5], [3.483, 11.562, 5.5], [3.483, 18.169, 5.5], [5.163, 4.954, 6.722], [5.163, 11.561, 6.722], [5.163, 18.168, 6.722], [3.704, 1.65, 6.563], [3.704, 8.258, 6.563], [3.704, 14.865, 6.563], [4.842, 2.841, 6.546], [4.842, 9.449, 6.546], [4.842, 16.056, 6.546], [4.843, 0.46, 6.547], [4.843, 7.068, 6.547], [4.843, 13.675, 6.547], [0.819, 1.65, 6.723], [0.819, 8.258, 6.723], [0.819, 14.865, 6.723], [2.278, 4.953, 6.563], [2.278, 11.56, 6.563], [2.278, 18.168, 6.563], [1.141, 6.144, 6.547], [1.141, 12.751, 6.547], [1.141, 19.358, 6.547], [1.14, 3.763, 6.546], [1.14, 10.371, 6.546], [1.14, 16.978, 6.546], [2.723, 1.651, 7.91], [2.723, 8.258, 7.91], [2.723, 14.866, 7.91], [3.261, 4.954, 7.909], [3.261, 11.562, 7.909], [3.261, 18.169, 7.909], [5.646, 4.955, 8.768], [5.646, 11.562, 8.768], [5.646, 18.17, 8.768], [0.336, 1.653, 8.768], [0.336, 8.26, 8.768], [0.336, 14.867, 8.768], [2.243, 1.652, 9.986], [2.243, 8.259, 9.986], [2.243, 14.866, 9.986], [0.748, 4.956, 9.986], [0.748, 11.563, 9.986], [0.748, 18.17, 9.986], [1.818, 6.174, 9.986], [1.818, 12.781, 9.986], [1.818, 19.389, 9.986], [1.818, 3.737, 9.986], [1.818, 10.345, 9.986], [1.818, 16.952, 9.986], [3.739, 4.956, 9.986], [3.739, 11.563, 9.986], [3.739, 18.17, 9.986], [5.235, 1.652, 9.986], [5.235, 8.259, 9.986], [5.235, 14.867, 9.986], [4.164, 2.87, 9.986], [4.164, 9.478, 9.986], [4.164, 16.085, 9.986], [4.164, 0.434, 9.986], [4.164, 7.041, 9.986], [4.164, 13.648, 9.986], [5.662, 4.951, 11.235], [5.662, 11.569, 11.235], [5.664, 18.172, 11.231], [0.322, 1.659, 11.234], [0.317, 8.26, 11.232], [0.322, 14.861, 11.234], [2.709, 1.664, 12.114], [2.7, 8.256, 12.099], [2.708, 14.85, 12.114], [3.273, 4.943, 12.116], [3.273, 11.577, 12.116], [3.277, 18.171, 12.097], [5.189, 4.956, 13.246], [5.189, 11.558, 13.246], [5.199, 18.168, 13.243], [3.721, 1.648, 13.412], [3.689, 8.256, 13.413], [3.721, 14.865, 13.411], [4.838, 2.854, 13.454], [4.823, 9.452, 13.437], [4.856, 16.054, 13.411], [4.859, 0.463, 13.414], [4.825, 7.064, 13.439], [4.841, 13.663, 13.455], [0.802, 1.643, 13.245], [0.775, 8.258, 13.244], [0.801, 14.87, 13.245], [2.267, 4.956, 13.418], [2.268, 11.558, 13.419], [2.293, 18.168, 13.418], [1.129, 6.142, 13.426], [1.15, 12.764, 13.466], [1.158, 19.362, 13.444], [1.149, 3.75, 13.462], [1.128, 10.372, 13.423], [1.157, 16.974, 13.442], [2.566, 1.608, 14.538], [2.501, 8.258, 14.507], [2.567, 14.908, 14.538], [3.433, 4.993, 14.535], [3.435, 11.521, 14.536], [3.484, 18.168, 14.506], [4.519, 18.138, 17.284], [1.579, 18.145, 17.521], [3.044, 15.624, 16.83], [4.634, 13.188, 17.606], [0.064, 15.678, 17.493], [1.655, 13.193, 17.651], [3.214, 10.765, 16.861], [4.715, 8.23, 17.399], [0.23, 10.691, 17.497], [1.772, 8.224, 17.095], [3.213, 5.694, 16.852], [4.621, 3.278, 17.623], [0.225, 5.772, 17.498], [1.646, 3.273, 17.653], [3.037, 20.66, 16.829], [0.053, 20.61, 17.498], [3.152, 19.033, 20.227], [0.146, 19.028, 20.351], [1.657, 16.55, 20.337], [3.148, 14.078, 20.375], [4.632, 16.554, 20.341], [0.15, 14.078, 20.411], [1.67, 11.578, 20.396], [3.159, 9.119, 20.216], [4.648, 11.578, 20.404], [0.18, 9.111, 20.299], [1.679, 6.646, 20.346], [3.163, 4.171, 20.389], [4.65, 6.646, 20.282], [0.17, 4.174, 20.415], [1.665, 21.492, 20.408], [4.642, 21.498, 20.393], [4.654, 18.17, 23.251], [1.662, 18.17, 23.251], [3.158, 15.692, 23.251], [4.654, 13.215, 23.251], [0.167, 15.692, 23.251], [1.662, 13.215, 23.251], [3.158, 10.737, 23.251], [4.654, 8.259, 23.251], [0.167, 10.737, 23.251], [1.662, 8.259, 23.251], [3.158, 5.782, 23.251], [4.654, 3.304, 23.251], [0.167, 5.782, 23.251], [1.662, 3.304, 23.251], [3.158, 20.648, 23.251], [0.167, 20.648, 23.251], [3.158, 18.996, 26.036], [0.167, 18.996, 26.036], [1.662, 16.518, 26.036], [3.158, 14.041, 26.036], [4.654, 16.518, 26.036], [0.167, 14.041, 26.036], [1.662, 11.563, 26.036], [3.158, 9.085, 26.036], [4.654, 11.563, 26.036], [0.167, 9.085, 26.036], [1.662, 6.607, 26.036], [3.158, 4.13, 26.036], [4.654, 6.607, 26.036], [0.167, 4.13, 26.036], [1.662, 21.474, 26.036], [4.654, 21.474, 26.036]]}, "structure_relaxed_by_DFT": {"cell_angstrom": [[5.982, 0.0, 0.0], [0.0, 19.822, 0.0], [0.0, 0.0, 31.537]], "elements": ["O", "O", "O", "O", "O", "O", "Zr", "Zr", "Zr", "Si", "Si", "Si", "O", "O", "O", "O", "O", "O", "Zr", "Zr", "Zr", "Si", "Si", "Si", "O", "O", "O", "O", "O", "O", "O", "O", "O", "O", "O", "O", "O", "O", "O", "O", "O", "O", "Zr", "Zr", "Zr", "Si", "Si", "Si", "O", "O", "O", "O", "O", "O", "Zr", "Zr", "Zr", "Si", "Si", "Si", "O", "O", "O", "O", "O", "O", "O", "O", "O", "O", "O", "O", "O", "O", "O", "O", "O", "O", "Zr", "Zr", "Zr", "Si", "Si", "Si", "O", "O", "O", "O", "O", "O", "Zr", "Zr", "Zr", "Si", "Si", "Si", "O", "O", "O", "O", "O", "O", "O", "O", "O", "O", "O", "O", "Cd", "Cd", "Cd", "Cd", "Cd", "Cd", "Cd", "Cd", "Cd", "Cd", "Cd", "Cd", "Cd", "Cd", "Cd", "Cd", "Cd", "Cd", "Cd", "Cd", "Cd", "Cd", "Cd", "Cd", "Cd", "Cd", "Cd", "Cd", "Cd", "Cd", "Cd", "Cd", "Cd", "Cd", "Cd", "Cd", "Cd", "Cd", "Cd", "Cd", "Cd", "Cd", "Cd", "Cd", "Cd", "Cd", "Cd", "Cd", "Cd", "Cd", "Cd", "Cd", "Cd", "Cd", "Cd", "Cd", "Cd", "Cd", "Cd", "Cd", "Cd", "Cd", "Cd", "Cd"], "positions_angstrom": [[2.499, 1.65, 5.501], [2.499, 8.258, 5.501], [2.499, 14.865, 5.501], [3.483, 4.954, 5.5], [3.483, 11.562, 5.5], [3.483, 18.169, 5.5], [5.163, 4.954, 6.722], [5.163, 11.561, 6.722], [5.163, 18.168, 6.722], [3.704, 1.65, 6.563], [3.704, 8.258, 6.563], [3.704, 14.865, 6.563], [4.842, 2.841, 6.546], [4.842, 9.449, 6.546], [4.842, 16.056, 6.546], [4.843, 0.46, 6.547], [4.843, 7.068, 6.547], [4.843, 13.675, 6.547], [0.819, 1.65, 6.723], [0.819, 8.258, 6.723], [0.819, 14.865, 6.723], [2.278, 4.953, 6.563], [2.278, 11.56, 6.563], [2.278, 18.168, 6.563], [1.141, 6.144, 6.547], [1.141, 12.751, 6.547], [1.141, 19.358, 6.547], [1.14, 3.763, 6.546], [1.14, 10.371, 6.546], [1.14, 16.978, 6.546], [2.723, 1.651, 7.91], [2.723, 8.258, 7.91], [2.723, 14.866, 7.91], [3.261, 4.954, 7.909], [3.261, 11.562, 7.909], [3.261, 18.169, 7.909], [5.646, 4.955, 8.768], [5.646, 11.562, 8.768], [5.646, 18.17, 8.768], [0.336, 1.653, 8.768], [0.336, 8.26, 8.768], [0.336, 14.867, 8.768], [2.243, 1.652, 9.986], [2.243, 8.259, 9.986], [2.243, 14.866, 9.986], [0.748, 4.956, 9.986], [0.748, 11.563, 9.986], [0.748, 18.17, 9.986], [1.818, 6.174, 9.986], [1.818, 12.781, 9.986], [1.818, 19.389, 9.986], [1.818, 3.737, 9.986], [1.818, 10.345, 9.986], [1.818, 16.952, 9.986], [3.739, 4.956, 9.986], [3.739, 11.563, 9.986], [3.739, 18.17, 9.986], [5.235, 1.652, 9.986], [5.235, 8.259, 9.986], [5.235, 14.867, 9.986], [4.164, 2.87, 9.986], [4.164, 9.478, 9.986], [4.164, 16.085, 9.986], [4.164, 0.434, 9.986], [4.164, 7.041, 9.986], [4.164, 13.648, 9.986], [5.649, 4.953, 11.206], [5.648, 11.565, 11.206], [5.65, 18.171, 11.202], [0.336, 1.655, 11.205], [0.333, 8.259, 11.202], [0.335, 14.863, 11.205], [2.711, 1.665, 12.054], [2.703, 8.26, 12.046], [2.71, 14.854, 12.053], [3.275, 4.943, 12.054], [3.274, 11.575, 12.054], [3.28, 18.171, 12.044], [5.19, 4.959, 13.267], [5.19, 11.561, 13.266], [5.208, 18.17, 13.252], [3.73, 1.65, 13.349], [3.701, 8.26, 13.356], [3.727, 14.869, 13.35], [4.84, 2.855, 13.384], [4.826, 9.454, 13.367], [4.854, 16.06, 13.339], [4.855, 0.459, 13.339], [4.826, 7.066, 13.365], [4.837, 13.663, 13.385], [0.801, 1.649, 13.267], [0.774, 8.26, 13.251], [0.8, 14.87, 13.267], [2.261, 4.96, 13.353], [2.258, 11.56, 13.352], [2.285, 18.171, 13.358], [1.133, 6.15, 13.344], [1.149, 12.765, 13.385], [1.16, 19.366, 13.37], [1.152, 3.754, 13.388], [1.132, 10.368, 13.343], [1.159, 16.977, 13.368], [2.569, 1.617, 14.466], [2.511, 8.26, 14.445], [2.565, 14.902, 14.464], [3.428, 4.996, 14.463], [3.424, 11.524, 14.464], [3.475, 18.17, 14.446], [4.565, 18.188, 16.956], [1.585, 18.187, 17.09], [3.082, 15.704, 16.843], [4.638, 13.248, 17.079], [0.097, 15.717, 16.93], [1.644, 13.23, 17.129], [3.17, 10.763, 16.814], [4.682, 8.275, 17.064], [0.173, 10.762, 16.924], [1.7, 8.274, 16.922], [3.168, 5.783, 16.831], [4.634, 3.304, 17.09], [0.163, 5.794, 16.918], [1.638, 3.328, 17.126], [3.08, 20.671, 16.826], [0.094, 20.66, 16.947], [3.146, 18.996, 19.83], [0.145, 19.002, 19.838], [1.64, 16.519, 19.829], [3.141, 14.049, 19.869], [4.636, 16.52, 19.807], [0.145, 14.041, 19.846], [1.644, 11.554, 19.85], [3.137, 9.083, 19.824], [4.63, 11.553, 19.812], [0.154, 9.088, 19.816], [1.644, 6.611, 19.786], [3.144, 4.143, 19.86], [4.64, 6.611, 19.83], [0.151, 4.135, 19.854], [1.65, 21.467, 19.823], [4.635, 21.471, 19.852], [4.636, 18.157, 22.594], [1.645, 18.157, 22.594], [3.14, 15.679, 22.594], [4.636, 13.201, 22.594], [0.149, 15.679, 22.594], [1.645, 13.201, 22.594], [3.14, 10.724, 22.594], [4.636, 8.246, 22.594], [0.149, 10.724, 22.594], [1.645, 8.246, 22.594], [3.14, 5.768, 22.594], [4.636, 3.29, 22.594], [0.149, 5.768, 22.594], [1.645, 3.29, 22.594], [3.14, 20.635, 22.594], [0.149, 20.635, 22.594], [3.14, 18.983, 25.38], [0.149, 18.983, 25.38], [1.645, 16.505, 25.38], [3.14, 14.027, 25.38], [4.636, 16.505, 25.38], [0.149, 14.027, 25.38], [1.645, 11.55, 25.38], [3.14, 9.072, 25.38], [4.636, 11.55, 25.38], [0.149, 9.072, 25.38], [1.645, 6.594, 25.38], [3.14, 4.116, 25.38], [4.636, 6.594, 25.38], [0.149, 4.116, 25.38], [1.645, 21.461, 25.38], [4.636, 21.461, 25.38]]}, "run_times": ["search of a film's placings with PET-MAD (172 atoms): 143 s on 16 vCPUs (AMD EPYC).", "r²SCAN+rVV10 relaxation of a slab, 5 runs (64 to 172 atoms): 61 to 3,023 s each on 16 vCPUs (AMD EPYC, Intel Xeon).", "r²SCAN+rVV10 levels of a slab (172 atoms): 422 s on 16 vCPUs (Intel Xeon)."]}